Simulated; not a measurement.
{"formula": "VNiRhPd", "space_group": "I-4m2", "property": "magnetic ground state among collinear orders", "method": {"name": "r²SCAN", "program": "dft", "known_error": "On metals of V to Ni other than oxides and halides in our tests, it told rightly whether a magnet has a net moment or is an antiferromagnet in 82 of 96, made strong magnets' net moments 14% too large on average, and gave moments to 13 of 22 that have no magnetic order. Its competing phases and elements may have used any of our builds. Put on one zero, their energies agreed within 0.13 meV per atom in nine of ten, but about one magnetic run in fifty ended in another state."}, "notes": ["The moments are spins alone, and a site's is that within a sphere whose radius is about 0.4 of its atom's shortest bond.", "Moments that are too large can reverse the polarisation's sign, as they do in iron.", "In our tests r²SCAN made most magnetic metals' net moments too large, a few by over half. A weak moment can be several times too large, and even a large one may not be real."], "caution": "Some of these results are doubtful; see the notes after them.", "structure": {"cell": {"a": 3.636, "c": 7.878}, "sites": [["V", "2a", 0, 0, 0], ["Ni", "2c", 0, 0.5, 0.25], ["Rh", "2b", 0, 0, 0.5], ["Pd", "2d", 0, 0.5, 0.75]], "relaxed_in": "r²SCAN", "starting_structure": "a calculated one from the Alexandria database"}, "values": {"magnetic_order": "ferrimagnetic", "kind_of_order_is_decided_in_this_method": true, "net_moment_μB_per_formula_unit": 0.2, "magnetisation_T": 0.046, "site_moments_μB": {"V": -0.76, "Ni": 0.61, "Rh": 0.36, "Pd": 0.15}, "spin_polarisation_at_fermi_level_percent": -65, "list_of_orders": [{"order": "the ground state's order (spins opposed in all of the Rh–V pairs at 2.57 Å, all of the Ni–V pairs at 2.68 Å and none of the Ni–Ni pairs at 3.64 Å)", "energy_meV_per_magnetic_atom": 0}, {"order": "parallel spins (0.3 μB on V and 0.1 μB on Rh)", "energy_meV_per_magnetic_atom": 7.2}, {"order": "spins opposed in half of the Ni–V pairs at 2.68 Å and none of the Ni–Ni pairs at 3.64 Å (0.4 μB on Ni and 0.1 μB on Rh)", "energy_meV_per_magnetic_atom": 10.2}]}, "ground_state": {"method": "r²SCAN", "program": "dft", "energy_above_hull_meV_per_atom": 95}, "notes_on_the_results": {"notes": ["By their coarse meshes of k-points, the list's energies can be several meV off.", "The polarisation is averaged over about 0.1 eV, and is negative since it favours the minority spin.", "Spins are opposed in all of the Ni–V pairs at 2.68 Å and in none of the Ni–Ni pairs at 3.64 Å.", "This is the lowest state found from 13 collinear starts. The list's distances and energies, per V or Ni atom, are from rougher runs with fewer k-points, on the structure relaxed from parallel spins. With the two compared states relaxed and with the full k-points, this state lies 7.1 meV per V or Ni atom below parallel spins. The list leaves out further states, from +16.4 up."]}}